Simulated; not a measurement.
{"formula": "Sc2GaC", "space_group": "C2/c", "property": "relaxed structure and formation energy", "method": {"name": "r²SCAN", "program": "dft", "known_error": "On alloys and other crystals with few anions or none in our tests, it missed measured formation enthalpies by 0.05 eV per atom and volumes by 1.5% on average. Its competing phases and elements may have used any of our builds. Put on one zero, their energies agreed within 0.13 meV per atom in nine of ten, but about one magnetic run in fifty ended in another state."}, "notes": ["The hull is built from a list of measured and predicted phases of these elements, in the same method. Most of those were relaxed by a learned potential and then loosely by DFT, which in a few left the potential's cell as it was.", "In our tests the cohesive energies of 22 transition metals missed by 0.4 eV per atom on average, and a compound carries its elements' errors in proportion.", "The states at the Fermi level are averaged over about 0.1 eV.", "A label such as Sc1 counts that element's sites, in the structure's order."], "structure": {"cell": {"a": 9.893, "b": 5.711, "c": 15.02, "beta": 102.67}, "sites": [["Sc", "8f", 0.0541, 0.0829, 0.9136], ["Sc", "8f", 0.1111, 0.4159, 0.0835], ["Sc", "8f", 0.2225, 0.417, 0.4165], ["Ga", "4e", 0, 0.5431, 0.25], ["Ga", "8f", 0.1866, 0.1033, 0.2501], ["C", "4c", 0.25, 0.25, 0], ["C", "8f", 0.0825, 0.2473, 0.5]], "relaxed_in": "r²SCAN", "before_relaxation": {"source": "a calculated one from the Open Quantum Materials Database", "space_group": "C2/c", "cell": {"a": 9.905, "b": 5.725, "c": 15.064, "beta": 102.58}, "sites": [["Sc", "8f", 0.0545, 0.0829, 0.9138], ["Sc", "8f", 0.111, 0.4162, 0.0836], ["Sc", "8f", 0.2227, 0.4172, 0.4164], ["Ga", "4e", 0, 0.5581, 0.25], ["Ga", "8f", 0.1819, 0.0996, 0.2502], ["C", "4c", 0.25, 0.25, 0], ["C", "8f", 0.0826, 0.2479, 0.5]]}}, "values": {"formation_energy_eV_per_atom": -0.624, "energy_above_hull_meV_per_atom": 70, "cohesive_energy_eV_per_atom": 5.25, "band_gap_eV": 0.0, "states_at_fermi_level_per_eV_per_atom": 0.51, "unenhanced_sommerfeld_coefficient_mJ_per_K2_per_mol_of_atoms": 1.19, "density_g_per_cm3": 4.13, "volume_Å3_per_atom": 17.25, "magnetic_order": "none", "dimensions_of_bonding": 3, "is_polar": false, "nearest_neighbours_Å": {"Sc–C": 2.26, "Sc–Ga": 3.03}, "neighbours": {"Sc1, Sc2 and Sc3": "3 C at 2.26 to 2.29 Å, 9 Sc at 3.10 to 3.30 Å and 3 Ga at 3.03 to 3.21 Å", "Ga1 and Ga2": "6 Sc at 3.03 to 3.21 Å and 4 Ga at 3.12 Å", "C1 and C2": "6 Sc at 2.26 to 2.29 Å [CSc₆ octahedron, angles 86 to 93°]"}, "lowest_mixture_of_other_formulas": [{"formula": "Sc3GaC", "space_group": "Pm-3m", "share_of_atoms": 0.536, "formation_energy_eV_per_atom": -0.786, "structure_is_from": "the Materials Project"}, {"formula": "Sc3C4", "space_group": "P4/mnc", "share_of_atoms": 0.25, "formation_energy_eV_per_atom": -0.554, "structure_is_from": "the Materials Project"}, {"formula": "ScGa2", "space_group": "Imma", "share_of_atoms": 0.214, "formation_energy_eV_per_atom": -0.624, "structure_is_from": "the Materials Project"}], "energy_above_that_mixture_meV_per_atom": 70}, "notes_on_the_results": {"notes": ["DFT reaches this structure both by itself and after a learned potential has taken the relaxation's first steps. No distortion of lower symmetry was looked for, except any that an order of spins or orbitals brings, so the crystal may be unstable against one.", "Through its 3 C, each Sc shares edges with 3 Sc, and corners with 9 Sc (Sc–C–Sc 93 to 180°). That count leaves out Ga.", "The formation energy is relative to hcp Sc (ferromagnetic in r²SCAN, unlike the real metal; the moments lower that metal by about 40 meV per Sc atom), α-Ga and graphite.", "Another structure of this formula, one from the Materials Project in space group P6_3/mmc, is level with the crystal, and has nearly the same volume.", "Weak moments appear on a coarse mesh of k-points, but not on the finest."]}, "run_times": {"relaxation_and_ground_state": ["The learned potential PET-MAD, first guess at the structure, which DFT may not use (24 atoms): 8 s on 4 vCPUs (AMD EPYC).", "r²SCAN single point, 13 runs: from 17 s (24 atoms, 120 k-points, light settings) to 2.3 min (48 atoms, 60 k-points, spin-polarised, light settings) on 16 vCPUs, summing to 15 min.", "r²SCAN single point (24 atoms, 24 k-points, spin-polarised): 67 s on 4 vCPUs (Intel Xeon).", "r²SCAN relaxation, 3 runs (24 atoms): from 28 s (36 k-points, 6 steps) to 3.9 min (243 k-points, spin-polarised, 6 steps) on 16 vCPUs (Intel Xeon), summing to 5.5 min.", "r²SCAN single point with band energies (24 atoms, 120 k-points, bands at 164 k-points): 78 s on 16 vCPUs (Intel Xeon).", "Together these used 5.8 vCPU-hours."]}}